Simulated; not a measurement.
{"formula": "ZrMnGa5", "space_group": "P4/mmm", "property": "electric field gradients and quadrupole couplings", "method": {"name": "r²SCAN", "program": "dft", "known_error": "In our tests on 74 crystals, none a known magnet or with a U, 83 quadrupole couplings lay typically 10% from the measured ones, but small ones can be far off, and in four salts with nearly degenerate d orbitals Fe's Mössbauer splittings were mostly 1.6 to 3 times too large."}, "notes": ["The gradients are for atoms at rest. Vzz is the tensor's principal value of largest size. A coupling is the size of eQVzz/h, for the isotope's tabulated quadrupole moment Q (Stone, IAEA, INDC(NDS)-0833, 2021). A site's number counts its element's sites in the structure's order.", "The gradients are those of the magnetic state, whose order, uneven filling of the orbitals or slight distortion can give a site a gradient or an asymmetry that the structure's symmetry forbids. Where it makes a site's atoms differ, the largest is given. An NQR line leaves out the hyperfine field of that order, which would split it.", "The remaining notes are on the crystal's structure and ground state.", "r²SCAN can give a metal moments that are too large, or that the real one lacks, and can choose the wrong order."], "caution": "Some of these results are doubtful; see the notes after them.", "values": {"sites": {"Zr": {"Vzz_1e21_V_per_m2": -2.91, "asymmetry": 0.0, "isotope": "91Zr", "quadrupole_coupling_size_MHz": 12.4, "highest_NQR_line_MHz": 3.72}, "Mn": {"Vzz_1e21_V_per_m2": 1.94, "asymmetry": 0.0, "isotope": "55Mn", "quadrupole_coupling_size_MHz": 15.5, "highest_NQR_line_MHz": 4.65}, "Ga1": {"Vzz_1e21_V_per_m2": 7.06, "asymmetry": 0.0, "Vzz_axis": "along c", "isotope": "69Ga", "quadrupole_coupling_size_MHz": 29.2, "highest_NQR_line_MHz": 14.6}, "Ga2": {"Vzz_1e21_V_per_m2": 11.6, "asymmetry": 0.55, "Vzz_axis": "at right angles to c", "isotope": "69Ga", "quadrupole_coupling_size_MHz": 47.9, "highest_NQR_line_MHz": 25.1}}}, "structure": {"cell": {"a": 4.136, "c": 6.804}, "sites": [["Zr", "1a", 0, 0, 0], ["Mn", "1b", 0, 0, 0.5], ["Ga", "1c", 0.5, 0.5, 0], ["Ga", "4i", 0, 0.5, 0.3024]], "relaxed_in": "r²SCAN", "starting_structure": "a calculated one from the Alexandria database"}, "ground_state": {"method": "r²SCAN", "program": "dft", "energy_above_hull_meV_per_atom": 33, "magnetic_order": "antiferromagnetic"}, "notes_on_the_results": {"notes": ["By Löwdin's projections, Ga1's p orbital along the axis of Vzz holds 0.60 electrons, and the two across it 0.74 each on average; Ga2's p orbital along the axis of Vzz holds 0.57 electrons, and the two across it 0.79 each on average. These counts move charge from anions to cations, so they compare only between sites with like neighbours, and to about 0.03 electron. In our tests such counts followed large changes of a gradient, but not always those of about 10%.", "At Zr and Mn, a coarser mesh of k-points may change the gradient by up to a quarter, or by 0.04 × 10²¹ V/m² where it is small."]}, "run_times": {"this_property": ["r²SCAN single point with electric field gradients, 2 runs (14 atoms, spin-polarised): 19 s (392 k-points) and 66 s (864 k-points) on 16 vCPUs.", "r²SCAN single point (14 atoms, 400 k-points, spin-polarised): 58 s on 16 vCPUs (Intel Xeon).", "Together these used 38 vCPU-minutes."]}}